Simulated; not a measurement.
{"formula": "Ba(O2)3", "space_group": "C2/c", "property": "shifts of the vibrations at Γ with pressure", "method": {"name": "harmonic modes at Γ, from force constants by displacements in r²SCAN, in cells with 2% less and more volume, with the shape and atoms relaxed, in the same magnetic order", "program": "The DFT code, with our own scripts for the modes and their slopes", "known_error": "We haven't tested a magnet's slopes against measurement, but in 14 insulators without moments, half of 62 measured slopes, all under 10 cm⁻¹ per GPa, were met within 0.4."}, "notes": ["A Grüneisen parameter is −d ln ν/d ln V, and a slope is that times the frequency over the bulk modulus, both at zero pressure and 0 K.", "Under 50 cm⁻¹ neither a Grüneisen parameter nor a slope counts as a value, since a small error in the forces can change them much.", "In our tests, two codes' Grüneisen parameters differed by up to 0.15 for lines above 170 cm⁻¹, and mostly by up to 0.4 for those from 90 to 150, and none under 90 was compared. For a line near 90 cm⁻¹ that pressure softens fast, they were −5.9 and −4.4.", "Polar modes are taken at their transverse frequencies.", "The cell's angles change too, so the axes' changes needn't add up to the volume's.", "The remaining notes are on the crystal's structure and ground state.", "Where the moments lie on non-metals, the gap in r²SCAN can be far narrower than a hybrid functional's.", "r²SCAN can choose the wrong magnetic order, or give one to a crystal that really has none."], "caution": "Some of these results are doubtful; see the notes after them.", "values": {"highest_mode_slope_cm-1_per_GPa": -4.5, "highest_mode_gruneisen_parameter": -0.08, "least_gruneisen_parameter_of_modes_from_50_cm-1": null, "modes": [{"frequency_cm-1": 45, "symmetry": "Bu", "allowed_in": "infrared", "gruneisen_parameter": null, "slope_cm-1_per_GPa": null, "kinetic_energy_and_motion": "O 93%; shifts O₂ groups"}, {"frequency_cm-1": 50, "symmetry": "Bg", "allowed_in": "Raman", "gruneisen_parameter": null, "slope_cm-1_per_GPa": null, "kinetic_energy_and_motion": "Ba 61%, O 39%"}, {"frequency_cm-1": 52, "symmetry": "Au", "allowed_in": "infrared", "gruneisen_parameter": -1.4, "slope_cm-1_per_GPa": -3.1, "kinetic_energy_and_motion": "O 83%, Ba 17%; shifts O₂ groups"}, {"frequency_cm-1": 69, "symmetry": "Ag", "allowed_in": "Raman", "gruneisen_parameter": 0.3, "slope_cm-1_per_GPa": 0.9, "kinetic_energy_and_motion": "O 98%; shifts O₂ groups"}, {"frequency_cm-1": 71, "symmetry": "Bg", "allowed_in": "Raman", "gruneisen_parameter": null, "slope_cm-1_per_GPa": null, "kinetic_energy_and_motion": "O 64%, Ba 36%"}, {"frequency_cm-1": 96, "symmetry": "Ag", "allowed_in": "Raman", "gruneisen_parameter": 0.3, "slope_cm-1_per_GPa": 1.1, "kinetic_energy_and_motion": "Ba 87%"}, {"frequency_cm-1": 97, "symmetry": "Au", "allowed_in": "infrared", "gruneisen_parameter": 1.0, "slope_cm-1_per_GPa": 4.2, "kinetic_energy_and_motion": "O 93%; shifts O₂ groups"}, {"frequency_cm-1": 102, "symmetry": "Bu", "allowed_in": "infrared", "gruneisen_parameter": 0.3, "slope_cm-1_per_GPa": 1.4, "kinetic_energy_and_motion": "O 84%, Ba 16%; shifts O₂ groups"}, {"frequency_cm-1": 104, "symmetry": "Ag", "allowed_in": "Raman", "gruneisen_parameter": 1.8, "slope_cm-1_per_GPa": 7.7, "kinetic_energy_and_motion": "O 91%; turns O₂ groups"}, {"frequency_cm-1": 105, "symmetry": "Bg", "allowed_in": "Raman", "gruneisen_parameter": 2.4, "slope_cm-1_per_GPa": 10.7, "kinetic_energy_and_motion": "O 99%; shifts O₂ groups"}, {"frequency_cm-1": 108, "symmetry": "Au", "allowed_in": "infrared", "gruneisen_parameter": 3.8, "slope_cm-1_per_GPa": 17.1, "kinetic_energy_and_motion": "O 98%; shifts O₂ groups"}, {"frequency_cm-1": 116, "symmetry": "Bu", "allowed_in": "infrared", "gruneisen_parameter": 2.5, "slope_cm-1_per_GPa": 12.2, "kinetic_energy_and_motion": "O 79%, Ba 21%; shifts O₂ groups"}, {"frequency_cm-1": 121, "symmetry": "Bu", "allowed_in": "infrared", "gruneisen_parameter": 2.8, "slope_cm-1_per_GPa": 14.3, "kinetic_energy_and_motion": "O 75%, Ba 25%; shifts O₂ groups"}, {"frequency_cm-1": 133, "symmetry": "Bg", "allowed_in": "Raman", "gruneisen_parameter": 0.5, "slope_cm-1_per_GPa": 2.7, "kinetic_energy_and_motion": "Ba 88%"}, {"frequency_cm-1": 136, "symmetry": "Au", "allowed_in": "infrared", "gruneisen_parameter": 1.9, "slope_cm-1_per_GPa": 11.0, "kinetic_energy_and_motion": "O 94%; shifts O₂ groups"}, {"frequency_cm-1": 146, "symmetry": "Bg", "allowed_in": "Raman", "gruneisen_parameter": 2.1, "slope_cm-1_per_GPa": 12.7, "kinetic_energy_and_motion": "O 98%"}, {"frequency_cm-1": 147, "symmetry": "Ag", "allowed_in": "Raman", "gruneisen_parameter": null, "slope_cm-1_per_GPa": null, "kinetic_energy_and_motion": "O 100%; turns O₂ groups"}, {"frequency_cm-1": 159, "symmetry": "Bu", "allowed_in": "infrared", "gruneisen_parameter": 1.8, "slope_cm-1_per_GPa": 12.1, "kinetic_energy_and_motion": "O 98%; shifts O₂ groups"}, {"frequency_cm-1": 162, "symmetry": "Au", "allowed_in": "infrared", "gruneisen_parameter": 1.7, "slope_cm-1_per_GPa": 11.5, "kinetic_energy_and_motion": "O 100%; shifts O₂ groups"}, {"frequency_cm-1": 173, "symmetry": "Bg", "allowed_in": "Raman", "gruneisen_parameter": 1.36, "slope_cm-1_per_GPa": 9.9, "kinetic_energy_and_motion": "O 92%; turns O₂ groups"}, {"frequency_cm-1": 174, "symmetry": "Ag", "allowed_in": "Raman", "gruneisen_parameter": 1.52, "slope_cm-1_per_GPa": 11.2, "kinetic_energy_and_motion": "O 100%; turns O₂ groups"}, {"frequency_cm-1": 191, "symmetry": "Bu", "allowed_in": "infrared", "gruneisen_parameter": 0.86, "slope_cm-1_per_GPa": 6.9, "kinetic_energy_and_motion": "O 99%; turns O₂ groups"}, {"frequency_cm-1": 192, "symmetry": "Au", "allowed_in": "infrared", "gruneisen_parameter": 0.88, "slope_cm-1_per_GPa": 7.1, "kinetic_energy_and_motion": "O 99%; turns O₂ groups"}, {"frequency_cm-1": 194, "symmetry": "Ag", "allowed_in": "Raman", "gruneisen_parameter": 2.33, "slope_cm-1_per_GPa": 19.1, "kinetic_energy_and_motion": "O 100%; shifts O₂ groups"}, {"frequency_cm-1": 201, "symmetry": "Bg", "allowed_in": "Raman", "gruneisen_parameter": 2.39, "slope_cm-1_per_GPa": 20.2, "kinetic_energy_and_motion": "O 97%; shifts O₂ groups"}, {"frequency_cm-1": 206, "symmetry": "Bu", "allowed_in": "infrared", "gruneisen_parameter": 2.82, "slope_cm-1_per_GPa": 24.6, "kinetic_energy_and_motion": "O 98%; turns O₂ groups"}, {"frequency_cm-1": 213, "symmetry": "Au", "allowed_in": "infrared", "gruneisen_parameter": 2.64, "slope_cm-1_per_GPa": 23.7, "kinetic_energy_and_motion": "O 98%; turns O₂ groups"}, {"frequency_cm-1": 259, "symmetry": "Bu", "allowed_in": "infrared", "gruneisen_parameter": 0.94, "slope_cm-1_per_GPa": 10.3, "kinetic_energy_and_motion": "O 90%; shifts O₂ groups"}, {"frequency_cm-1": 279, "symmetry": "Ag", "allowed_in": "Raman", "gruneisen_parameter": 1.47, "slope_cm-1_per_GPa": 17.2, "kinetic_energy_and_motion": "O 100%; turns O₂ groups"}, {"frequency_cm-1": 280, "symmetry": "Bg", "allowed_in": "Raman", "gruneisen_parameter": 1.47, "slope_cm-1_per_GPa": 17.4, "kinetic_energy_and_motion": "O 99%; turns O₂ groups"}, {"frequency_cm-1": 294, "symmetry": "Au", "allowed_in": "infrared", "gruneisen_parameter": 0.6, "slope_cm-1_per_GPa": 7.5, "kinetic_energy_and_motion": "O 95%; shifts O₂ groups"}, {"frequency_cm-1": 332, "symmetry": "Bg", "allowed_in": "Raman", "gruneisen_parameter": 0.44, "slope_cm-1_per_GPa": 6.2, "kinetic_energy_and_motion": "O 99%; turns O₂ groups"}, {"frequency_cm-1": 338, "symmetry": "Ag", "allowed_in": "Raman", "gruneisen_parameter": 0.51, "slope_cm-1_per_GPa": 7.2, "kinetic_energy_and_motion": "O 99%; turns O₂ groups"}, {"frequency_cm-1": 1179, "symmetry": "Bu", "allowed_in": "infrared", "gruneisen_parameter": 0.03, "slope_cm-1_per_GPa": 1.6, "kinetic_energy_and_motion": "O 100%; stretches O–O"}, {"frequency_cm-1": 1181, "symmetry": "Bg", "allowed_in": "Raman", "gruneisen_parameter": -0.04, "slope_cm-1_per_GPa": -1.8, "kinetic_energy_and_motion": "O 100%; stretches O–O"}, {"frequency_cm-1": 1182, "symmetry": "Ag", "allowed_in": "Raman", "gruneisen_parameter": -0.04, "slope_cm-1_per_GPa": -2.0, "kinetic_energy_and_motion": "O 100%; stretches O–O"}, {"frequency_cm-1": 1198, "symmetry": "Au", "allowed_in": "infrared", "gruneisen_parameter": 0.04, "slope_cm-1_per_GPa": 1.9, "kinetic_energy_and_motion": "O 100%; stretches O–O"}, {"frequency_cm-1": 1360, "symmetry": "Bg", "allowed_in": "Raman", "gruneisen_parameter": -0.09, "slope_cm-1_per_GPa": -5.2, "kinetic_energy_and_motion": "O 100%; stretches O–O"}, {"frequency_cm-1": 1388, "symmetry": "Ag", "allowed_in": "Raman", "gruneisen_parameter": -0.08, "slope_cm-1_per_GPa": -4.5, "kinetic_energy_and_motion": "O 100%; stretches O–O"}], "bulk_modulus_GPa": 24, "percent_change_of_axes_for_1_percent_of_volume": {"a": 0.29, "b": 0.64, "c": 0.07}}, "structure": {"cell": {"a": 9.588, "b": 5.938, "c": 8.003, "beta": 91.53}, "sites": [["Ba", "4e", 0, 0.2201, 0.25], ["O", "8f", 0.0428, 0.4343, 0.9582], ["O", "8f", 0.1602, 0.0599, 0.5329], ["O", "8f", 0.2082, 0.153, 0.6643]], "relaxed_in": "r²SCAN", "starting_structure": "a calculated one from the Materials Project"}, "ground_state": {"method": "r²SCAN", "program": "dft", "energy_above_hull_meV_per_atom": 76, "magnetic_order": "ferromagnetic", "kind_of_order_is_decided_in_this_method": false}, "notes_on_the_results": {"notes": ["The lines at 71 and 147 cm⁻¹ move too unevenly on the two sides to have a single slope. Squeezing and stretching give Grüneisen parameters of 1.34 and −0.77 at 71 cm⁻¹; 2.46 and 1.26 at 147 cm⁻¹. Any other figure for such a line is the mean of the two sides', and counts as no value.", "A separate calculation of its harmonic spectrum, by frozen waves, found no imaginary mode at its own wavevectors.", "The remaining notes are on the crystal's structure and ground state.", "Started from a learned potential's guess instead, DFT relaxes the crystal into another form, with space group Cc and 15.89 Å³ per atom, which is 4 meV per atom lower.", "Another structure of this formula, one from the Materials Project in space group Pbca, lies 5 meV per atom below the crystal."]}, "run_times": {"this_property": ["r²SCAN relaxation in a fixed cell, 9 runs (14 atoms, 180 k-points, spin-polarised): from 17 s (3 steps) to 44 s (6 steps) on 16 vCPUs (AMD EPYC), summing to 4.5 min.", "r²SCAN finite-difference Γ-point phonons with their ground state, 4 runs (14 atoms, spin-polarised): from 14 min (180 k-points) to 36 min (726 k-points) on 16 vCPUs (AMD EPYC), summing to 2.0 h.", "Together these used 33 vCPU-hours."]}}